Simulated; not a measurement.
{"material": "Ge/Cd₀.₃₇₅Mg₀.₆₂₅S₀.₈₇₅Se₀.₁₂₅ on Ge(110)", "family": "junctions between semiconductors of different families", "design": {"substrate": "Ge", "face": "110", "first": "Ge", "second": "Cd0.375Mg0.625S0.875Se0.125"}, "junction": "Ge/Cd₀.₃₇₅Mg₀.₆₂₅S₀.₈₇₅Se₀.₁₂₅ on Ge(110)", "substrate": "Ge", "face": "110", "method": "VASP. Each layer is strained to the substrate's lattice and relaxed in r²SCAN+rVV10. Its band edges are HSE06's, plus the shift that spin–orbit coupling gives the valence edge in r²SCAN. A superlattice of the two, relaxed in r²SCAN, lines them up. An alloy's conduction edge is the centre of its lowest unfolded valley. Its valence edge comes from the centre of its cell's three top levels, split again by the standard three-band formula, with its parents' calculated splitting under this strain and the cell's own strength of spin–orbit coupling.", "check_against_measurements": {"summary": "Against 14 measured junctions between families, the barrier for holes missed by 0.38 eV on average and by up to 0.75. Ten have germanium or its tin alloy as one side, six of them from one laboratory, and all ten steps came out too large in size. Only two join a III–V to a II–VI, and both came out about 0.2 eV too small. The other two, with silicon and copper chloride, came out 0.6 eV too small, and silicon-rich layers were left out of these rules after that was seen. Ten were measured on (001), where the offset depends on the interface's make-up, and all were calculated on (110). Barriers for electrons missed by 0.34 on average, their changes were no better than predicting none, and the gaps weren't scored.", "properties": {"barrier for holes": {"bar": "missed, with values 0.38 eV off on average against a bar of 0.34, though its error in a change is 0.17 where predicting no change has 0.49", "least_change_taken_as_resolved": "0.65 eV"}}, "failed": {"barrier for electrons": "an error in a change of 0.34 eV, against a bar of 0.17 and 0.33 for predicting no change"}}, "limits": "The atoms are at rest and the interfaces abrupt. Each layer is taken as coherent and uniform, whether or not it could be grown so. This method's gaps are mostly too small, by up to about 0.3 eV in cubic III–V compounds, 0.5 in cubic II–VI ones and 0.9 in ZnO, so it can close a narrow gap that is really open. Real interfaces between families mix and dope each other, which is left out. Against the centre of the top levels in cells of 256 atoms, in r²SCAN without spin–orbit coupling, an alloy's valence edge was mostly within 0.04 eV, but up to 0.12 too low in alloys of very unlike anions, whose highest, partly localised level lay up to 0.18 above it. The small cell also mixes the valleys, so the conduction edge can lie 0.3 eV above the cell's lowest level, and is then uncertain by about 0.1.", "definition": "A barrier is the step in energy that a carrier meets in passing from the first layer into the second, as the mean of the superlattice's two interfaces. For electrons it is the second layer's conduction edge less the first's, and for holes the first layer's valence edge less the second's.", "barriers_eV": {"HSE06": {"electrons": 0.065, "holes": 2.3}, "HSE06 with spin–orbit coupling": {"electrons": 0.065, "holes": 2.359}}, "alignment_as_calculated": "of type I, with both carriers in the first layer, though its smaller barrier is near enough to zero for the method's error to change the type", "first_layer": {"material": "Ge", "cell": "four atoms", "unstrained_a_by_Vegards_law_A": 5.65, "mean_strain_in_plane_percent": 0.0, "strain_along_growth_axis_percent": -0.0, "mean_tensile_stress_in_plane_GPa": -0.1, "mean_bond_lengths_A": {"Ge–Ge": 2.447}, "band_gap_eV": {"HSE06": 0.812, "HSE06 with spin–orbit coupling": 0.716}, "HSE06_valleys_above_conduction_edge_eV": {"L": [-0.0, -0.0, 0.0, 0.0], "Γ": [0.09], "Δ": [0.24, 0.24, 0.24], "X": [0.44, 0.44, 0.44]}, "r2SCAN_splitting_of_top_two_valence_bands_eV": 0.0, "structure_before_relaxing": {"cell_A": [[3.995, 0.0, 0.0], [0.0, 5.65, 0.0], [0.0, 0.0, 3.995]], "symbols": ["Ge", "Ge", "Ge", "Ge"], "positions_A": [[0.0, 0.0, 0.999], [0.0, 1.412, 2.996], [1.998, 2.825, 2.996], [1.998, 4.238, 0.999]]}, "structure_after_relaxing": {"cell_A": [[3.995, 0.0, 0.0], [0.0, 5.65, 0.0], [0.0, 0.0, 3.995]], "symbols": ["Ge", "Ge", "Ge", "Ge"], "positions_A": [[0.0, 0.0, 0.999], [0.0, 1.412, 2.996], [1.998, 2.825, 2.996], [1.998, 4.238, 0.999]]}}, "second_layer": {"material": "Cd0.375Mg0.625S0.875Se0.125", "cell": "one special quasirandom structure of 32 atoms", "unstrained_a_by_Vegards_law_A": 5.762, "mean_strain_in_plane_percent": -1.94, "strain_along_growth_axis_percent": 1.97, "mean_tensile_stress_in_plane_GPa": -1.6, "mean_bond_lengths_A": {"Cd–S": 2.526, "Cd–Se": 2.606, "Mg–S": 2.437, "Mg–Se": 2.533}, "band_gap_eV": {"HSE06": 3.176, "HSE06 with spin–orbit coupling": 3.139}, "HSE06_valleys_above_conduction_edge_eV": {"Γ": [0.0], "X": [1.18, 1.18, 1.09], "Δ": [1.33, 1.34, 1.26], "L": [1.85, 1.84, 1.64, 1.63]}, "splitting_of_top_two_valence_bands_from_its_parents_under_this_strain_eV": 0.095, "small_cells_own_highest_level_above_the_valence_edge_eV": 0.119, "structure_before_relaxing": {"cell_A": [[7.99, 0.0, 0.0], [0.0, 11.3, 0.0], [0.0, 0.0, 8.245]], "symbols": ["Cd", "S", "Mg", "S", "Cd", "S", "Mg", "S", "Cd", "Se", "Cd", "S", "Mg", "S", "Cd", "S", "Cd", "S", "Mg", "S", "Mg", "S", "Mg", "S", "Mg", "Se", "Mg", "S", "Mg", "S", "Mg", "S"], "positions_A": [[0.0, 0.0, 1.031], [0.0, 1.412, 3.092], [1.998, 2.825, 3.092], [1.998, 4.238, 1.031], [0.0, 0.0, 5.153], [0.0, 1.412, 7.215], [1.998, 2.825, 7.215], [1.998, 4.238, 5.153], [0.0, 5.65, 1.031], [0.0, 7.062, 3.092], [1.998, 8.475, 3.092], [1.998, 9.888, 1.031], [0.0, 5.65, 5.153], [0.0, 7.062, 7.215], [1.998, 8.475, 7.215], [1.998, 9.888, 5.153], [3.995, 0.0, 1.031], [3.995, 1.412, 3.092], [5.993, 2.825, 3.092], [5.993, 4.238, 1.031], [3.995, 0.0, 5.153], [3.995, 1.412, 7.215], [5.993, 2.825, 7.215], [5.993, 4.238, 5.153], [3.995, 5.65, 1.031], [3.995, 7.062, 3.092], [5.993, 8.475, 3.092], [5.993, 9.888, 1.031], [3.995, 5.65, 5.153], [3.995, 7.062, 7.215], [5.993, 8.475, 7.215], [5.993, 9.888, 5.153]]}, "structure_after_relaxing": {"cell_A": [[7.99, 0.0, 0.0], [0.0, 11.3, 0.0], [0.0, 0.0, 8.309]], "symbols": ["Cd", "S", "Mg", "S", "Cd", "S", "Mg", "S", "Cd", "Se", "Cd", "S", "Mg", "S", "Cd", "S", "Cd", "S", "Mg", "S", "Mg", "S", "Mg", "S", "Mg", "Se", "Mg", "S", "Mg", "S", "Mg", "S"], "positions_A": [[-0.03, 0.076, 1.036], [-0.013, 1.505, 3.12], [2.004, 2.86, 3.126], [2.048, 4.129, 1.026], [-0.037, 0.061, 5.202], [-0.007, 1.506, 7.271], [2.005, 2.846, 7.262], [1.997, 4.182, 5.21], [-0.013, 5.605, 0.984], [-0.056, 7.022, 3.181], [2.037, 8.565, 3.136], [2.008, 9.907, 1.009], [-0.002, 5.568, 5.257], [-0.058, 7.027, 7.202], [2.027, 8.454, 7.252], [2.062, 9.97, 5.226], [4.026, 0.116, 1.026], [4.002, 1.459, 3.178], [5.98, 2.881, 3.13], [5.93, 4.113, 1.026], [4.022, 0.082, 5.194], [4.003, 1.463, 7.198], [5.985, 2.853, 7.261], [5.995, 4.175, 5.213], [3.997, 5.575, 0.979], [4.069, 6.939, 3.119], [5.971, 8.602, 3.12], [5.982, 9.805, 1.004], [3.998, 5.57, 5.259], [4.062, 6.95, 7.273], [5.973, 8.473, 7.254], [5.918, 9.858, 5.217]]}}, "superlattice_before_relaxing": {"cell_A": [[7.99, 0.0, 0.0], [0.0, 11.3, 0.0], [0.0, 0.0, 32.599]], "symbols": ["Ge", "Ge", "Ge", "Ge", "Ge", "Ge", "Ge", "Ge", "Ge", "Ge", "Ge", "Ge", "Ge", "Ge", "Ge", "Ge", "Ge", "Ge", "Ge", "Ge", "Ge", "Ge", "Ge", "Ge", "Ge", "Ge", "Ge", "Ge", "Ge", "Ge", "Ge", "Ge", "Ge", "Ge", "Ge", "Ge", "Ge", "Ge", "Ge", "Ge", "Ge", "Ge", "Ge", "Ge", "Ge", "Ge", "Ge", "Ge", "Ge", "Ge", "Ge", "Ge", "Ge", "Ge", "Ge", "Ge", "Ge", "Ge", "Ge", "Ge", "Ge", "Ge", "Ge", "Ge", "Cd", "S", "Mg", "S", "Cd", "S", "Mg", "S", "Cd", "Se", "Cd", "S", "Mg", "S", "Cd", "S", "Cd", "S", "Mg", "S", "Mg", "S", "Mg", "S", "Mg", "Se", "Mg", "S", "Mg", "S", "Mg", "S", "Cd", "S", "Mg", "S", "Cd", "S", "Mg", "S", "Cd", "Se", "Cd", "S", "Mg", "S", "Cd", "S", "Cd", "S", "Mg", "S", "Mg", "S", "Mg", "S", "Mg", "Se", "Mg", "S", "Mg", "S", "Mg", "S"], "positions_A": [[7.99, 0.0, 0.999], [7.99, 1.412, 2.996], [1.998, 2.825, 2.996], [1.998, 4.238, 0.999], [7.99, 0.0, 4.994], [7.99, 1.412, 6.992], [1.998, 2.825, 6.992], [1.998, 4.238, 4.994], [7.99, 0.0, 8.989], [7.99, 1.412, 10.987], [1.998, 2.825, 10.987], [1.998, 4.238, 8.989], [7.99, 0.0, 12.984], [7.99, 1.412, 14.982], [1.998, 2.825, 14.982], [1.998, 4.238, 12.984], [7.99, 5.65, 0.999], [7.99, 7.062, 2.996], [1.998, 8.475, 2.996], [1.998, 9.888, 0.999], [7.99, 5.65, 4.994], [7.99, 7.062, 6.992], [1.998, 8.475, 6.992], [1.998, 9.888, 4.994], [7.99, 5.65, 8.989], [7.99, 7.062, 10.987], [1.998, 8.475, 10.987], [1.998, 9.888, 8.989], [7.99, 5.65, 12.984], [7.99, 7.062, 14.982], [1.998, 8.475, 14.982], [1.998, 9.888, 12.984], [3.995, 0.0, 0.999], [3.995, 1.412, 2.996], [5.993, 2.825, 2.996], [5.993, 4.238, 0.999], [3.995, 0.0, 4.994], [3.995, 1.412, 6.992], [5.993, 2.825, 6.992], [5.993, 4.238, 4.994], [3.995, 0.0, 8.989], [3.995, 1.412, 10.987], [5.993, 2.825, 10.987], [5.993, 4.238, 8.989], [3.995, 0.0, 12.984], [3.995, 1.412, 14.982], [5.993, 2.825, 14.982], [5.993, 4.238, 12.984], [3.995, 5.65, 0.999], [3.995, 7.062, 2.996], [5.993, 8.475, 2.996], [5.993, 9.888, 0.999], [3.995, 5.65, 4.994], [3.995, 7.062, 6.992], [5.993, 8.475, 6.992], [5.993, 9.888, 4.994], [3.995, 5.65, 8.989], [3.995, 7.062, 10.987], [5.993, 8.475, 10.987], [5.993, 9.888, 8.989], [3.995, 5.65, 12.984], [3.995, 7.062, 14.982], [5.993, 8.475, 14.982], [5.993, 9.888, 12.984], [7.96, 0.076, 17.016], [7.977, 1.505, 19.101], [2.004, 2.86, 19.107], [2.048, 4.129, 17.007], [7.954, 0.061, 21.182], [7.984, 1.506, 23.252], [2.005, 2.846, 23.242], [1.997, 4.182, 21.19], [7.977, 5.605, 16.964], [7.934, 7.022, 19.162], [2.037, 8.565, 19.117], [2.008, 9.907, 16.99], [7.988, 5.568, 21.238], [7.933, 7.027, 23.182], [2.027, 8.454, 23.233], [2.062, 9.97, 21.207], [4.026, 0.116, 17.007], [4.002, 1.459, 19.158], [5.98, 2.881, 19.111], [5.93, 4.113, 17.006], [4.022, 0.082, 21.175], [4.003, 1.463, 23.178], [5.985, 2.853, 23.241], [5.995, 4.175, 21.194], [3.997, 5.575, 16.96], [4.069, 6.939, 19.099], [5.971, 8.602, 19.1], [5.982, 9.805, 16.984], [3.998, 5.57, 21.24], [4.062, 6.95, 23.253], [5.973, 8.473, 23.234], [5.918, 9.858, 21.198], [7.96, 0.076, 25.326], [7.977, 1.505, 27.41], [2.004, 2.86, 27.416], [2.048, 4.129, 25.316], [7.954, 0.061, 29.492], [7.984, 1.506, 31.561], [2.005, 2.846, 31.552], [1.997, 4.182, 29.499], [7.977, 5.605, 25.274], [7.934, 7.022, 27.471], [2.037, 8.565, 27.426], [2.008, 9.907, 25.299], [7.988, 5.568, 29.547], [7.933, 7.027, 31.492], [2.027, 8.454, 31.542], [2.062, 9.97, 29.516], [4.026, 0.116, 25.316], [4.002, 1.459, 27.468], [5.98, 2.881, 27.42], [5.93, 4.113, 25.316], [4.022, 0.082, 29.484], [4.003, 1.463, 31.488], [5.985, 2.853, 31.551], [5.995, 4.175, 29.503], [3.997, 5.575, 25.269], [4.069, 6.939, 27.409], [5.971, 8.602, 27.41], [5.982, 9.805, 25.293], [3.998, 5.57, 29.549], [4.062, 6.95, 31.563], [5.973, 8.473, 31.544], [5.918, 9.858, 29.507]]}, "superlattice_after_relaxing": {"cell_A": [[7.99, 0.0, 0.0], [0.0, 11.3, 0.0], [0.0, 0.0, 32.599]], "symbols": ["Ge", "Ge", "Ge", "Ge", "Ge", "Ge", "Ge", "Ge", "Ge", "Ge", "Ge", "Ge", "Ge", "Ge", "Ge", "Ge", "Ge", "Ge", "Ge", "Ge", "Ge", "Ge", "Ge", "Ge", "Ge", "Ge", "Ge", "Ge", "Ge", "Ge", "Ge", "Ge", "Ge", "Ge", "Ge", "Ge", "Ge", "Ge", "Ge", "Ge", "Ge", "Ge", "Ge", "Ge", "Ge", "Ge", "Ge", "Ge", "Ge", "Ge", "Ge", "Ge", "Ge", "Ge", "Ge", "Ge", "Ge", "Ge", "Ge", "Ge", "Ge", "Ge", "Ge", "Ge", "Cd", "S", "Mg", "S", "Cd", "S", "Mg", "S", "Cd", "Se", "Cd", "S", "Mg", "S", "Cd", "S", "Cd", "S", "Mg", "S", "Mg", "S", "Mg", "S", "Mg", "Se", "Mg", "S", "Mg", "S", "Mg", "S", "Cd", "S", "Mg", "S", "Cd", "S", "Mg", "S", "Cd", "Se", "Cd", "S", "Mg", "S", "Cd", "S", "Cd", "S", "Mg", "S", "Mg", "S", "Mg", "S", "Mg", "Se", "Mg", "S", "Mg", "S", "Mg", "S"], "positions_A": [[7.959, 0.112, 1.097], [7.988, 1.695, 2.976], [1.999, 3.104, 2.976], [2.002, 4.355, 0.881], [7.992, 0.253, 4.962], [7.991, 1.674, 6.957], [1.999, 3.085, 6.992], [2.0, 4.49, 4.99], [7.989, 0.262, 8.952], [7.988, 1.667, 10.949], [1.996, 3.082, 11.008], [1.997, 4.494, 8.998], [7.989, 0.259, 12.937], [7.983, 1.587, 14.966], [2.002, 2.956, 14.896], [2.004, 4.534, 13.001], [7.985, 5.739, 1.07], [7.985, 7.332, 2.947], [1.998, 8.735, 3.023], [1.996, 10.063, 0.991], [7.992, 5.904, 4.948], [7.992, 7.319, 6.951], [1.998, 8.731, 7.007], [1.998, 10.14, 5.014], [7.99, 5.906, 8.948], [7.99, 7.322, 10.937], [1.996, 8.733, 10.998], [1.997, 10.151, 9.0], [7.99, 5.934, 12.936], [7.994, 7.242, 14.982], [2.026, 8.598, 14.911], [1.999, 10.154, 13.003], [4.029, 0.105, 1.081], [4.001, 1.694, 2.962], [5.994, 3.107, 3.003], [5.99, 4.34, 0.905], [3.996, 0.251, 4.952], [3.996, 1.671, 6.95], [5.992, 3.084, 6.997], [5.993, 4.497, 5.004], [3.996, 0.261, 8.948], [3.996, 1.671, 10.943], [5.992, 3.084, 11.007], [5.992, 4.494, 8.999], [3.994, 0.26, 12.927], [3.998, 1.57, 14.966], [5.984, 2.963, 14.877], [5.984, 4.541, 12.992], [4.003, 5.743, 1.077], [4.004, 7.338, 2.951], [5.996, 8.756, 2.98], [5.999, 9.971, 0.861], [3.995, 5.906, 4.951], [3.995, 7.318, 6.957], [5.993, 8.731, 6.994], [5.995, 10.14, 4.993], [3.995, 5.907, 8.958], [3.993, 7.325, 10.949], [5.993, 8.732, 11.005], [5.993, 10.147, 8.997], [3.992, 5.957, 12.964], [3.987, 7.156, 15.086], [5.962, 8.585, 14.934], [5.988, 10.151, 13.021], [7.962, 0.005, 16.956], [7.986, 1.274, 19.171], [2.009, 2.609, 19.148], [2.021, 3.967, 17.037], [7.955, -0.19, 21.226], [7.983, 1.262, 23.29], [2.016, 2.579, 23.245], [2.004, 3.94, 21.22], [7.988, 5.585, 16.916], [7.926, 6.761, 19.274], [2.019, 8.291, 19.077], [2.0, 9.722, 16.969], [7.985, 5.297, 21.319], [7.93, 6.77, 23.241], [2.019, 8.206, 23.199], [2.061, 9.714, 21.173], [4.02, 0.026, 16.992], [4.002, 1.231, 19.25], [5.984, 2.619, 19.126], [5.964, 3.967, 17.014], [4.019, -0.182, 21.222], [4.001, 1.193, 23.22], [5.973, 2.587, 23.24], [5.993, 3.919, 21.208], [3.993, 5.415, 17.017], [4.067, 6.69, 19.195], [5.977, 8.327, 19.134], [5.988, 9.653, 17.051], [4.008, 5.312, 21.312], [4.062, 6.711, 23.294], [5.977, 8.216, 23.229], [5.918, 9.609, 21.211], [7.959, -0.174, 25.361], [7.98, 1.279, 27.434], [2.017, 2.614, 27.384], [2.058, 3.883, 25.304], [7.966, -0.187, 29.504], [7.989, 1.273, 31.626], [2.017, 2.656, 31.512], [2.003, 3.928, 29.445], [7.976, 5.345, 25.332], [7.929, 6.747, 27.544], [2.03, 8.286, 27.381], [2.002, 9.65, 25.278], [7.993, 5.292, 29.621], [7.959, 6.828, 31.551], [2.003, 8.426, 31.637], [2.058, 9.727, 29.438], [4.026, -0.152, 25.36], [4.004, 1.213, 27.503], [5.971, 2.63, 27.395], [5.92, 3.861, 25.305], [4.011, -0.187, 29.501], [3.999, 1.212, 31.558], [5.975, 2.661, 31.528], [5.991, 3.922, 29.463], [3.999, 5.332, 25.292], [4.067, 6.668, 27.447], [5.97, 8.317, 27.37], [5.988, 9.545, 25.286], [3.997, 5.309, 29.596], [4.029, 6.819, 31.55], [5.99, 8.294, 31.45], [5.923, 9.634, 29.41]]}, "run_times": ["r²SCAN+rVV10 relaxation of a strained layer in VASP, 2 runs (4 to 32 atoms): 65 to 2,011 s each on 16 vCPUs (Intel Xeon).", "r²SCAN and HSE06 levels of a strained layer in VASP, 2 runs (4 to 32 atoms): 246 to 1,203 s each on 16 vCPUs (AMD EPYC, Intel Xeon).", "r²SCAN levels of a strained layer, without and with spin–orbit coupling, in VASP, 2 runs (4 to 32 atoms): 62 to 549 s each on 16 vCPUs (AMD EPYC, Intel Xeon).", "r²SCAN relaxation of the superlattice in VASP (128 atoms): 3,626 s on 60 vCPUs (Intel Xeon)."]}